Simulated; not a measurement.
{"formula": "LaY2Ga4", "space_group": "Immm", "property": "electric field gradients and quadrupole couplings", "method": {"name": "r²SCAN", "program": "dft", "known_error": "In our tests on 74 crystals, 83 quadrupole couplings of various elements lay typically 10% from the measured ones, and within 25% four times in five, though small ones can be far off."}, "notes": ["The gradients are for atoms at rest. Vzz is the tensor's principal value of largest size. A coupling is the size of eQVzz/h, for the isotope's tabulated quadrupole moment Q (Stone, IAEA, INDC(NDS)-0833, 2021). A site's number counts its element's sites in the structure's order."], "caution": "Some of these results are doubtful; see the notes after them.", "structure": {"cell": {"a": 4.167, "b": 4.404, "c": 18.269}, "sites": [["La", "2a", 0, 0, 0], ["Y", "4j", 0.5, 0, 0.1844], ["Ga", "4i", 0, 0, 0.4313], ["Ga", "4j", 0.5, 0, 0.3519]], "relaxed_in": "r²SCAN", "starting_structure": "a calculated one from the Alexandria database"}, "values": {"sites": {"La": {"Vzz_1e21_V_per_m2": -5.22, "asymmetry": 0.35, "isotope": "139La", "quadrupole_coupling_size_MHz": 26.0, "highest_NQR_line_MHz": 5.51}, "Y": {"Vzz_1e21_V_per_m2": 1.67, "asymmetry": 0.69}, "Ga1": {"Vzz_1e21_V_per_m2": -1.77, "asymmetry": 0.27, "Vzz_axis": "along b", "isotope": "69Ga", "quadrupole_coupling_size_MHz": 7.3, "highest_NQR_line_MHz": 3.7}, "Ga2": {"Vzz_1e21_V_per_m2": 1.27, "asymmetry": 0.68, "Vzz_axis": "along a", "isotope": "69Ga", "quadrupole_coupling_size_MHz": 5.27, "highest_NQR_line_MHz": 2.83}}}, "ground_state": {"method": "r²SCAN", "program": "dft", "energy_above_hull_meV_per_atom": 7, "magnetic_order": "none"}, "notes_on_the_results": {"notes": ["By Löwdin's projections, Ga1's p orbital along the axis of Vzz holds 0.88 electrons, and the two across it 0.75 each on average; Ga2's p orbital along the axis of Vzz holds 0.77 electrons, and the two across it 0.91 each on average. These counts move charge from anions to cations, so they compare only between sites with like neighbours, and to about 0.03 electron. In our tests an imbalance of under 0.2 electron followed the gradient poorly.", "At La and Y, a coarser mesh of k-points may change the gradient by up to a quarter, or by 0.04 × 10²¹ V/m² where it is small."]}, "run_times": {"this_property": ["r²SCAN single point with electric field gradients, 2 runs (7 atoms): 12 s (1,125 k-points) and 21 s (2,352 k-points) on 16 vCPUs (AMD EPYC).", "r²SCAN single point (7 atoms, 512 k-points): 29 s on 4 vCPUs (AMD EPYC).", "Together these used 11 vCPU-minutes."]}}